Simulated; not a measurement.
{"formula": "ScMgCu4Sn2", "space_group": "P4/mmm", "property": "Mössbauer parameters", "of": {"nucleus": "119Sn"}, "method": {"name": "r²SCAN", "program": "dft", "known_error": "In our tests its isomer shifts missed 27 measured ones by 0.12 mm/s on average, and its splittings were typically a quarter off, and too large for tin(II)."}, "notes": ["The parameters are for atoms at rest. Velocities are for the γ ray of 23.87 keV. The splitting has the sign of eQVzz, for the excited level's tabulated quadrupole moment Q of −132 mb (Stone, IAEA, INDC(NDS)-0833, 2021). A site's number counts its element's sites in the structure's order.", "The isomer shift is against CaSnO₃ or SnO₂, from the density at the nucleus by a straight line that is fitted to the measured shifts of 27 sites. How well it ranks similar crystals hasn't been tested.", "Spin–orbit coupling is left out, which can move the gradients at and beside Sn. In our tests it moved some heavy elements' by next to nothing, and Bi's in Bi₂Se₃ by over half."], "structure": {"cell": {"a": 4.393, "c": 6.646}, "sites": [["Sc", "1a", 0, 0, 0], ["Mg", "1d", 0.5, 0.5, 0.5], ["Cu", "4i", 0, 0.5, 0.2577], ["Sn", "1b", 0, 0, 0.5], ["Sn", "1c", 0.5, 0.5, 0]], "relaxed_in": "r²SCAN", "starting_structure": "a calculated one from the Open Quantum Materials Database"}, "values": {"sites": {"Sn1": {"isomer_shift_mm_per_s": 1.42, "quadrupole_splitting_mm_per_s": 0.15, "Vzz_1e21_V_per_m2": -1.77, "asymmetry": 0, "Vzz_axis": "along c"}, "Sn2": {"isomer_shift_mm_per_s": 1.47, "quadrupole_splitting_mm_per_s": -0.87, "Vzz_1e21_V_per_m2": 10.5, "asymmetry": 0, "Vzz_axis": "along c"}}, "mean_isomer_shift_mm_per_s": 1.45}, "ground_state": {"method": "r²SCAN", "program": "dft", "energy_above_hull_meV_per_atom": 132, "magnetic_order": "none"}, "notes_on_the_results": {"notes": ["At Sn1, a coarser mesh of k-points changes the quadrupole splitting by 0.01 mm/s.", "By Löwdin's projections, Sn1's valence shell holds 1.50 s and 3.83 p electrons, of which the p orbital along the axis of Vzz holds 1.24 electrons, and the two across it 1.29 each on average; Sn2's valence shell holds 1.47 s and 3.61 p electrons, of which the p orbital along the axis of Vzz holds 1.17 electrons, and the two across it 1.22 each on average. These counts move charge from anions to cations, so they compare only between sites with like neighbours, and to about 0.03 electron. In our tests an imbalance of under 0.2 electron followed the gradient poorly. In a few test crystals an s electron was worth about +3.6 mm/s of shift, and a p electron −0.4."]}, "run_times": {"this_property": ["r²SCAN single point with electric field gradients (8 atoms, 3,042 k-points): 20 s on 16 vCPUs (Intel Xeon).", "r²SCAN single point with electric field gradients (8 atoms, 1,400 k-points): 64 s on 4 vCPUs (Intel Xeon).", "r²SCAN single point (8 atoms, 640 k-points): 48 s on 4 vCPUs (Intel Xeon).", "Together these used 13 vCPU-minutes."]}}